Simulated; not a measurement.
{"formula": "FeCoAlGe", "space_group": "P4mm", "property": "magnetocrystalline anisotropy and orbital moments", "method": {"name": "r²SCAN with spin–orbit coupling, in the projected form, by second variation, summed by tetrahedra", "program": "dft", "known_error": "On 20 ferromagnetic metals in our tests, given their measured structures and orders, it had the measured easy direction for 16 and the anisotropy constant within a factor of two for 10, but another order can reverse its sign. r²SCAN has no unique form for spins that can tilt. On 60 random magnets with small cells, in the DFT code but with smearing, older PAW data and coarser k-meshes, the spin–orbit part in its multicollinear form, which we trust less, differed from the projected form's by a median of 21%, and had the other sign for 6. In the projected form, second variation came within 10% of self-consistent runs for 56 of the 58 of those that had both."}, "notes": ["The anisotropy is for 0 K, and includes the dipolar energy. We haven't tested the orbital moments against measurements.", "The remaining notes are on the crystal's structure and ground state.", "r²SCAN puts the magnetic metals Cr, Fe and Co too low in energy beside many of their compounds, so one that has been made can seem unstable, most of all where that element is among its competing phases.", "r²SCAN can give a metal moments that are too large, or that the real one lacks, and can choose the wrong order."], "values": {"anisotropy_constant_MJ_per_m3": 0.076, "anisotropy_energy_meV_per_magnetic_atom": 0.022, "easy_axis": "c", "direction_is_clear_of_the_k_point_error": true, "spin_magnetisation_T": 0.1, "orbital_moments_μB": {"spins along c": {"Fe": 0.003, "Co": 0.021}, "spins along a": {"Fe": 0.009, "Co": 0.02}}}, "structure": {"cell": {"a": 2.865, "c": 5.592}, "sites": [["Fe", "1a", 0, 0, 0], ["Co", "1a", 0, 0, 0.4821], ["Al", "1b", 0.5, 0.5, 0.7424], ["Ge", "1b", 0.5, 0.5, 0.2351]], "relaxed_in": "r²SCAN", "starting_structure": "a calculated one from the Alexandria database"}, "ground_state": {"method": "r²SCAN", "program": "dft", "energy_above_hull_meV_per_atom": 178, "magnetic_order": "ferromagnetic"}, "notes_on_the_results": {"notes": ["Spin–orbit coupling is added to the collinear state by second variation. In r²SCAN the spin moments within atomic spheres are Fe −0.22, Co 0.69 μB.", "The easy axis is c. Spins at right angles to it, along a, cost 0.0216 meV per magnetic atom more, so K = 0.076 MJ/m³, to within about 0.017 from the k-points and how they are summed.", "In meV per magnetic atom, the energy along a less that along c is made of +0.0247 from spin–orbit coupling in second variation with smearing, +0.0017 from removing the smearing and −0.0048 from the dipolar fields between the atoms (without a sample's shape). Half the change in each element's spin–orbit energy is Fe −0.0156, Co +0.0373, Al +0.0002, Ge +0.0019. That splits what two elements cause together equally between them, and would add up to the first part if second order were exact.", "Orbital moments are means over a site's atoms, projected on orthogonalised (Löwdin) atomic orbitals, in second variation, and positive where parallel to the atom's spin.", "The anisotropy field 2|K|/M would be 1.98 T and the hardness 3.22, but no field, magnetic hardness or energy product is given as a value where μ₀M is under 0.2 T.", "The dipolar part is summed over the spin density of the run without spin–orbit coupling. It leaves out each atom's field on itself, taking an atom to be all the points that lie nearest to it. With touching spheres as the atoms, it would be −0.0044 meV per magnetic atom, in place of −0.0048.", "In its projected form, r²SCAN sees the spin density only along the direction that is being tested, so a tilt of the spins away from that direction has no exchange field.", "The finest k-mesh has 9,464 points. The directions' energies are summed on it by tetrahedra, which have no smearing but converge more slowly with the k-mesh. The density, the spin and orbital moments and the elements' shares have a Gaussian smearing of 0.1 eV. The PAW data and the cutoff, of 561 eV, are the defaults of the DFT code."]}, "run_times": {"this_property": ["r²SCAN single point (4 atoms, 1,183 k-points, spin-polarised): 10 s on 4 vCPUs (Intel Xeon).", "NumPy and SciPy, dipolar sum over the spin density: 1 s on 4 vCPUs (Intel Xeon).", "r²SCAN single point with force-theorem magnetic anisotropy, continued from the converged state (4 atoms, 1,183 k-points, 9,464-point k-mesh for the non-self-consistent bands, spin-polarised): 84 s on 4 vCPUs (Intel Xeon).", "Together these used 6.3 vCPU-minutes."]}}